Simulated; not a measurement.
{"formula": "GdFeO3", "space_group": "Pnma", "property": "the elastic constants, and the bulk, shear and Young's moduli", "method": {"name": "small strains, starting from the crystal as relaxed in BLYP", "program": "our DFT code", "run_in": "BLYP", "as_run": ["Our DFT code strained the relaxed crystal, in BLYP."], "in_general": "The cell is strained slightly along each independent direction, its atoms are relaxed, and the elastic constants are read from the stresses, in the ground state's own method and magnetic order. The moduli are Hill's means for a dense polycrystal at 0 K. They say how a perfect crystal gives at first, and nothing of when it yields or breaks. Our DFT code, VASP or ABINIT gives the forces and stresses, and our own scripts fit the constants to them. Outside our DFT code they also relax the atoms, and they correct VASP's stress for its cutoff."}, "notes": ["Our DFT code strained the relaxed crystal, in BLYP."], "values": {"bulk_modulus_in_GPa": 153, "shear_modulus_in_GPa": 64, "Young's_modulus_in_GPa": 168}, "structure": {"cell": {"a": 5.742, "b": 7.782, "c": 5.413}, "sites": [["Gd", "4c", 0.0684, 0.25, 0.4823], ["Fe", "4a", 0, 0, 0], ["O", "4c", 0.4624, 0.25, 0.6081], ["O", "8d", 0.1952, 0.5557, 0.697]], "relaxed_in": "BLYP", "starting_structure": "a measured one from the Crystallography Open Database"}, "notes_on_the_results": {"notes": ["Elastic constants in GPa (atoms relaxed under strains of about 1%, x along a and y in the plane of a and b): C₁₁ = 233, C₁₂ = 127, C₁₃ = 109, C₂₂ = 205, C₂₃ = 109, C₃₃ = 250, C₄₄ = 70.7, C₅₅ = 49.9, C₆₆ = 94.0.", "A polycrystal, by Hill's mean: bulk modulus 153 GPa, shear modulus 63.7 GPa, Young's modulus 168 GPa, Poisson's ratio 0.32."]}, "run_times": {"this_calculation": ["Our DFT code, BLYP relaxation in a fixed cell for the elastic constants, 7 runs (20 atoms, 240 k-points, spin-polarised): from 2.5 min (4 steps) to 7.9 min (7 steps) on 16 vCPUs (AMD EPYC), summing to 38 min."]}}